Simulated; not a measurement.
{"formula": "TiReSi", "space_group": "P-62m", "property": "relaxed structure and formation energy", "method": {"name": "r²SCAN", "program": "our DFT code", "known_error": "On alloys and other crystals with few anions or none in our tests, it missed measured formation enthalpies by 0.05 eV per atom and volumes by 1.5% on average. Its competing phases and elements may have used one too. Put on one zero, their energies agreed within 0.13 meV per atom in nine of ten, but about one magnetic run in fifty ended in another state."}, "notes": ["A learned potential took the relaxation's first steps, and DFT finished it. No distortion of lower symmetry was looked for, except any that an order of spins or orbitals brings, so the crystal may be unstable against one.", "The values with spin–orbit coupling rest on a further run, with no atom moved. All the others leave it out. In our tests on six compounds, our DFT code and VASP differed by 0.01 eV per atom on average in the coupling's effect on the formation energy.", "The hull is built from a list of measured and predicted phases of these elements, in the same method. Most of those were relaxed by a learned potential and then loosely by DFT, which in a few left the potential's cell as it was.", "In our tests the cohesive energies of 22 transition metals missed by 0.4 eV per atom on average, and a compound carries its elements' errors in proportion.", "The states at the Fermi level are averaged over about 0.1 eV.", "A label such as Si1 counts that element's sites, in the structure's order.", "The formation energy is relative to ω-Ti (lower in r²SCAN than its usual form), hcp Re and diamond Si.", "Our list of phases has no other structure of this formula, so none was compared."], "values": {"formation_energy_eV_per_atom": -0.792, "energy_above_hull_meV_per_atom": 0, "cohesive_energy_eV_per_atom": 6.42, "band_gap_eV": 0.0, "states_at_fermi_level_per_eV_per_atom": 0.21, "unenhanced_sommerfeld_coefficient_mJ_per_K2_per_mol_of_atoms": 0.49, "density_g_per_cm3": 10.17, "volume_Å3_per_atom": 14.27, "magnetic_order": "none", "formation_energy_with_spin_orbit_eV_per_atom": -0.767, "band_gap_with_spin_orbit_eV": 0.0, "states_at_fermi_level_with_spin_orbit_per_eV_per_atom": 0.22, "dimensions_of_bonding": 3, "is_polar": false, "nearest_neighbours_Å": {"Re–Si": 2.4, "Ti–Si": 2.62}, "neighbours": {"Ti": "5 Si (4 at 2.62 and 1 at 2.73 Å), 6 Re (2 at 2.79 and 4 at 2.89 Å) and 2 Ti at 3.23 Å", "Re": "4 Si (2 at 2.40 and 2 at 2.54 Å), 6 Ti (2 at 2.79 and 4 at 2.89 Å) and 4 Re (2 at 3.08 and 2 at 3.23 Å)", "Si1": "6 Re at 2.40 Å and 3 Ti at 2.73 Å", "Si2": "3 Re at 2.54 Å and 6 Ti at 2.62 Å"}, "shortest_distances_of_other_pairs_Å": {"Si–Si": 3.23}, "lowest_mixture_of_other_formulas": [{"formula": "Ti5Si4", "space_group": "P4_12_12", "share_of_atoms": 0.4, "formation_energy_eV_per_atom": -0.819, "structure_is_from": "the Materials Project"}, {"formula": "Ti5Re11", "space_group": "Pm-3m", "share_of_atoms": 0.356, "formation_energy_eV_per_atom": -0.392, "structure_is_from": "OQMD"}, {"formula": "Re4Si7", "space_group": "Cm", "share_of_atoms": 0.244, "formation_energy_eV_per_atom": -0.421, "structure_is_from": "the Materials Project"}], "energy_above_that_mixture_meV_per_atom": -222}, "structure": {"cell": {"a": 6.778, "c": 3.228}, "sites": [["Ti", "3f", 0.4023, 0, 0], ["Re", "3g", 0.7379, 0, 0.5], ["Si", "1a", 0, 0, 0], ["Si", "2d", "1/3", "2/3", 0.5]], "relaxed_in": "r²SCAN", "before_relaxation": {"source": "a calculated one from the Materials Project", "space_group": "P-62m", "cell": {"a": 6.778, "c": 3.236}, "sites": [["Ti", "3f", 0.4033, 0, 0], ["Re", "3g", 0.7376, 0, 0.5], ["Si", "1a", 0, 0, 0], ["Si", "2d", "1/3", "2/3", 0.5]]}}, "notes_on_the_results": {"notes": ["The relaxed crystal is itself among the listed phases, one from the Materials Project, and the Materials Project or the COD lists a sample in its space group.", "No lower state came from starting with parallel spins."]}, "run_times": {"relaxation_and_ground_state": ["Our DFT code, r²SCAN single point, 5 runs (9 atoms): from 9 s (297 k-points, light settings) to 18 s (960 k-points) on 4 vCPUs (AMD EPYC), summing to 69 s.", "Our DFT code, r²SCAN relaxation (9 atoms, 432 k-points, 6 steps): 25 s on 4 vCPUs (AMD EPYC).", "Our DFT code, r²SCAN single point with band energies (9 atoms, 432 k-points, bands at 162 k-points): 23 s on 4 vCPUs (AMD EPYC).", "Our DFT code, r²SCAN single point with density of states (9 atoms, 225 k-points, 1,800-point k-mesh for the density of states): 15 s on 4 vCPUs (AMD EPYC).", "Our DFT code, r²SCAN+SOC single point with density of states (9 atoms, 225 k-points, 1,800-point k-mesh for the density of states): 23 s on 16 vCPUs (AMD EPYC).", "Together these used 15 vCPU-minutes."]}}